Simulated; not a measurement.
{"formula": "Ca2PdGa12", "space_group": "P4/mmm", "property": "relaxed structure and formation energy", "method": {"name": "r²SCAN", "program": "dft", "known_error": "On alloys and other crystals with few anions or none in our tests, it missed measured formation enthalpies by 0.05 eV per atom and volumes by 1.5% on average. Its competing phases and elements may have used any of our builds. Put on one zero, their energies agreed within 0.13 meV per atom in nine of ten, but about one magnetic run in fifty ended in another state."}, "notes": ["The hull is built from a list of measured and predicted phases of these elements, in the same method. Most of those were relaxed by a learned potential and then loosely by DFT, which in a few left the potential's cell as it was.", "In our tests the cohesive energies of 22 transition metals missed by 0.4 eV per atom on average, and a compound carries its elements' errors in proportion.", "The states at the Fermi level are averaged over about 0.1 eV.", "A label such as Ga1 counts that element's sites, in the structure's order.", "The formation energy is relative to fcc Ca, fcc Pd (ferromagnetic in r²SCAN, unlike the real metal; the moments lower that metal by about 10 meV per Pd atom) and α-Ga.", "Our list of phases has no other structure of this formula, so none was compared."], "structure": {"cell": {"a": 4.263, "c": 15.897}, "sites": [["Ca", "2g", 0, 0, 0.2482], ["Pd", "1a", 0, 0, 0], ["Ga", "2h", 0.5, 0.5, 0.182], ["Ga", "2h", 0.5, 0.5, 0.3353], ["Ga", "4i", 0, 0.5, 0.089], ["Ga", "4i", 0, 0.5, 0.4228]], "relaxed_in": "r²SCAN", "before_relaxation": {"source": "a calculated one from the Alexandria database", "space_group": "P4/nbm", "origin_choice": 2, "cell": {"a": 6.084, "c": 15.94}, "sites": [["Ca", "4h", 0.75, 0.25, 0.2505], ["Pd", "2c", 0.75, 0.25, 0], ["Ga", "4g", 0.25, 0.25, 0.1896], ["Ga", "4g", 0.25, 0.25, 0.3458], ["Ga", "8m", 0, 1, 0.0906], ["Ga", "8m", 0.0795, 0.9205, 0.4318]]}}, "values": {"formation_energy_eV_per_atom": -0.381, "energy_above_hull_meV_per_atom": 4, "cohesive_energy_eV_per_atom": 3.2, "band_gap_eV": 0.0, "states_at_fermi_level_per_eV_per_atom": 0.25, "unenhanced_sommerfeld_coefficient_mJ_per_K2_per_mol_of_atoms": 0.58, "density_g_per_cm3": 5.88, "volume_Å3_per_atom": 19.26, "magnetic_order": "none", "dimensions_of_bonding": 3, "is_polar": false, "nearest_neighbours_Å": {"Ga–Ga": 2.44, "Pd–Ga": 2.56, "Ca–Ga": 3.19}, "neighbours": {"Ca": "16 Ga at 3.19 to 3.50 Å", "Pd": "8 Ga at 2.56 Å [cube]", "Ga1": "5 Ga (1 at 2.44 and 4 at 2.59 Å) and 4 Ca at 3.19 Å", "Ga2": "5 Ga (1 at 2.44 and 4 at 2.54 Å) and 4 Ca at 3.32 Å", "Ga3": "2 Pd at 2.56 Å, 7 Ga (2 at 2.59, 1 at 2.83 and 4 at 3.01 Å) and 2 Ca at 3.31 Å", "Ga4": "7 Ga (1 at 2.46, 2 at 2.54 and 4 at 3.01 Å) and 2 Ca at 3.50 Å"}, "shortest_distances_of_other_pairs_Å": {"Ca–Pd": 3.95}, "lowest_mixture_of_other_formulas": [{"formula": "Ca2PdGa10", "space_group": "I4/mmm", "share_of_atoms": 0.867, "formation_energy_eV_per_atom": -0.443, "structure_is_by_analogy": true}, {"formula": "Ga", "share_of_atoms": 0.133}], "energy_above_that_mixture_meV_per_atom": 4}, "notes_on_the_results": {"notes": ["DFT reaches this structure both by itself and after a learned potential has taken the relaxation's first steps. No distortion of lower symmetry was looked for, except any that an order of spins or orbitals brings, so the crystal may be unstable against one.", "The crystal's relaxation began in space group P4/nbm with 30 atoms in the primitive cell, and ended within 0.03 Å of the higher symmetry of space group P4/mmm.", "No moments survive from a start with parallel spins."]}, "run_times": {"relaxation_and_ground_state": ["The learned potential PET-MAD, first guess at the structure, which DFT may not use (30 atoms): 18 s on 4 vCPUs (AMD EPYC).", "r²SCAN single point, 7 runs: from 15 s (15 atoms, 128 k-points, light settings) to 34 s (15 atoms, 288 k-points) on 4 vCPUs (Intel Xeon), summing to 3.0 min.", "r²SCAN single point (30 atoms, 64 k-points, spin-polarised, light settings): 30 s on 16 vCPUs (Intel Xeon).", "r²SCAN relaxation, 7 runs: from 15 s (15 atoms, 144 k-points, 5 steps) to 64 s (30 atoms, 72 k-points, 10 steps) on 16 vCPUs (Intel Xeon), summing to 4.4 min.", "r²SCAN single point with band energies (15 atoms, 243 k-points, bands at 102 k-points): 25 s on 16 vCPUs (Intel Xeon).", "Together these used 99 vCPU-minutes."]}}